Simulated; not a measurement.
{"formula": "Ba2RhPt3Ge4", "space_group": "P-4m2", "property": "orbital make-up of the electronic states", "method": {"name": "r²SCAN, with Löwdin's projections of the states", "program": "our DFT code", "known_error": "In our tests on 61 crystals, our DFT code and VASP agreed within 0.05 eV on a centre and 1 point on a share nine times in ten, but another choice of orbitals often changes a share by 10 to 60% of itself, and typically moves a centre by 0.1 eV, or by 0.3 for an early metal's d and 0.7 for a metal's p."}, "notes": ["Our DFT code projects the states on free atoms' orbitals, made orthogonal by Löwdin's method, and our own script averages over energy, so counts and shares are approximate.", "A shell's centre is the mean energy of the middle 80% of its filled states, over all its element's atoms, and its marks are the means around their 10% and 90% points. Its count includes its share of the bonds, so a formally empty shell has one too.", "Energies are from the Fermi level, and states are counted down to −12 eV, or −17 for Ba 5p, Ge 4s and Ge 4p. A shell may have gaps between its marks, so its centre is a mean and needn't be a level. Weight in a distant band can pull a mark far out, and the centre too.", "Densities of states are of both spins, and are converged to about 5%, except beside narrow peaks and in dips. Those at the Fermi level are averaged over about 0.1 eV, so beside a steep edge they take in its tail.", "The rest of the states lies in shells that aren't named, such as most elements' outer s, or in no orbital, as between the atoms. Most metals' empty p shells aren't projected on, so their neighbours' counts and shares take in part of that weight.", "The empty d shell of Ba is projected on for the shares, and not for the counts.", "The d shell of Ba is wide enough to take in part of the neighbours' states, so its weight at the Fermi level can be too high.", "These states are calculated without spin–orbit coupling, which would split Ba 5p and Pt 5d."], "values": {"filled_shells": {"Ba 5p": {"electrons_per_atom": 6.0, "centre_eV": -13.16, "lower_mark_eV": -13.4, "upper_mark_eV": -11.3}, "Rh 4d": {"electrons_per_atom": 8.5, "centre_eV": -2.47, "lower_mark_eV": -4.3, "upper_mark_eV": -1.0}, "Pt 5d": {"electrons_per_atom": 9.0, "centre_eV": -3.59, "lower_mark_eV": -5.2, "upper_mark_eV": -1.9}, "Ge 4s": {"electrons_per_atom": 1.6, "centre_eV": -8.72, "lower_mark_eV": -10.7, "upper_mark_eV": -2.5}, "Ge 4p": {"electrons_per_atom": 2.9, "centre_eV": -3.4, "lower_mark_eV": -6.9, "upper_mark_eV": -0.5}}, "states_at_the_fermi_level_per_eV_per_atom": 0.57, "mean_states_per_eV_per_atom_in_ranges_from_the_fermi_level": {"−1.5 to 0 eV": 0.52, "−0.3 to 0 eV": 0.66, "0 to 0.3 eV": 0.49, "0 to 1.5 eV": 0.45}, "shares_at_the_fermi_level_percent": {"Ge 4p": 35, "Rh 4d": 19, "Pt 5d": 18, "Ba 5d": 16, "Ge 4s": 3, "the rest": 8}, "states_at_the_fermi_level_per_eV_per_atom_of_its_element": {"Ba 5d": 0.47, "Rh 4d": 1.09, "Pt 5d": 0.34, "Ge 4s": 0.041, "Ge 4p": 0.5}}, "structure": {"cell": {"a": 4.461, "c": 10.408}, "sites": [["Ba", "2g", 0, 0.5, 0.2537], ["Rh", "1a", 0, 0, 0], ["Pt", "1b", 0.5, 0.5, 0], ["Pt", "2g", 0, 0.5, 0.6185], ["Ge", "1c", 0.5, 0.5, 0.5], ["Ge", "1d", 0, 0, 0.5], ["Ge", "2g", 0, 0.5, 0.8825]], "relaxed_in": "r²SCAN", "starting_structure": "a calculated one from the Alexandria database"}, "ground_state": {"method": "r²SCAN", "program": "our DFT code", "energy_above_hull_meV_per_atom": 59, "magnetic_order": "none"}, "notes_on_the_results": {"notes": ["Within 1.5 eV of the Fermi level the density of states, per eV and atom and averaged over about 0.1 eV, is highest (0.70) at −0.15 eV. Within 1.5 eV of the Fermi level it is lowest (0.31) at the upper end of that range."]}, "run_times": {"this_property": ["Our DFT code, r²SCAN single point with density of states, 2 runs (10 atoms, 256 k-points, 1,575-point k-mesh for the density of states): 36 to 41 s each on 16 vCPUs (AMD EPYC).", "Of these, the runs added for the analysis of the shells (methods run: r²SCAN) used 11 vCPU-minutes.", "Of these, the runs added for the analysis of the Fermi level (methods run: r²SCAN) used 9.6 vCPU-minutes.", "A calculation may also rest on runs that weren't added for it."]}}